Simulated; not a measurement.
{"formula": "MgZnSi", "space_group": "F-43m", "property": "optical response and colour of a metal", "method": {"name": "r²SCAN", "program": "dft", "known_error": "In our tests on 21 metals, its reflectance near 633 nm missed the measured one by 4 percentage points in the median, but by 19 to 28 in copper, TiN and AuAl₂, and in an earlier test by 38 in VN."}, "notes": ["The spectrum is that of independent particles, without local fields or spin–orbit coupling. The free electrons' damping isn't calculated, but taken as 0.1 eV. The transitions between bands are smeared by 0.1 eV, and their lifetimes, which would smooth peaks and dips, are left out.", "A reflectance is a flat surface's at normal incidence, and the colour is that of its mirror reflection in daylight. They and ε are means over polarisations. The film is free-standing and has that mean ε, and the sunlight is AM1.5G. The sphere is far smaller than the wavelength, and a value for a range is a mean over photon energy.", "The lowest plasmon is taken as the first energy at which ε₁ rises through zero with an ε₂ under 2, or under 5 if that zero is sharp. The strongest peak of energy loss can lie far higher. Over 8 eV ε₁ often grazes zero, so the plasmon can be many eV wide, and another zero could have counted. Its energy hasn't been tested against measurement."], "structure": {"cell": {"a": 6.061}, "sites": [["Mg", "4a", 0, 0, 0], ["Zn", "4b", 0.5, 0.5, 0.5], ["Si", "4c", 0.25, 0.25, 0.25]], "relaxed_in": "r²SCAN", "starting_structure": "a calculated one from the Alexandria database"}, "values": {"unscreened_plasma_energy_of_free_electrons_eV": 1.67, "lowest_plasmon_eV": 14.19, "interband_onset_eV": null, "reflectance_percent": {"450 nm": 58, "550 nm": 54, "633 nm": 55, "650 nm": 55}, "permittivity_at_633_nm": {"ε1": 39, "ε2": 19}, "interband_ε2": {"0.5 eV": 1.4, "0.75 eV": 1.3, "1 eV": 0.12, "1.25 eV": 0.04, "1.5 eV": 0.02, "2 eV": 22, "3 eV": 68, "5 eV": 5.5}, "colour_CIELAB": {"L*": 79, "a*": 3, "b*": -4, "C*": 5}, "sunlight_absorbed_by_an_opaque_piece_percent": 52, "daylight_through_a_10_nm_film_percent": 14, "absorption_of_a_small_sphere_in_water_um2_per_um3": {"400 to 700 nm": 3.7, "700 to 1350 nm": 0.06}, "mean_interband_ε2_from_800_to_2500_nm": 0.66}, "ground_state": {"method": "r²SCAN", "program": "dft", "energy_above_hull_meV_per_atom": 80, "magnetic_order": "none"}, "notes_on_the_results": {"notes": ["The mean ε₁ first rises through zero at 0.40 eV, but with an ε₂ of 5.0 that is too damped to count as a plasmon. The lowest zero that is sharp, or has little loss, is the plasmon at 14.19 eV.", "Up to 8 eV, the mean ε₂ of the transitions between bands has a local peak of 68 at 3.0 eV. It is already over 1 at 0.3 eV, the lowest energy that is looked at, so no onset is given. But it falls under 1 higher up. Counting only energies below 5 eV, it stays there longest from 0.78 eV, and that stretch ends at 1.75 eV. A clear window, in which it stays under 1 just above the plasmon, is looked for only where the plasmon lies under 5 eV.", "Between 0.5 and 5 eV, a small sphere of it in water absorbs with its most prominent peak at 2.60 eV, where its cross-section for each volume is 4.8 μm² per μm³ and ε is 26 + 27i. By 5 eV that cross-section has risen further, to 53. The sphere's plasmon needs ε₁ near −3.5 and a small ε₂."]}, "run_times": {"this_property": ["r²SCAN single point with independent-particle optics (3 atoms, 10×10×10 k-mesh, 31 bands, k·p interpolation between the k-points): 22 s on 4 vCPUs (Intel Xeon)."]}}